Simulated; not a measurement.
{"formula": "BeSnAsP", "space_group": "Cc", "property": "band gap under pressure", "method": {"name": "r²SCAN, from cells of slightly less and more volume with the shape and atoms relaxed, at 0 K", "program": "dft", "known_error": "In our tests of r²SCAN on nine mostly stiff crystals without moments, the gap's dE/d ln V was on average 1.0 eV from the measured one and its dE/dP 7 meV per GPa, though a soft crystal's error per GPa can be many times that."}, "notes": ["The slopes leave out spin–orbit coupling, which can change them."], "structure": {"cell": {"a": 7.8, "b": 7.793, "c": 6.754, "beta": 125}, "sites": [["Be", "4a", 0, 0.1161, 0], ["Sn", "4a", 0.0118, 0.3711, 0.4994], ["As", "4a", 0.354, 0.152, 0.2493], ["P", "4a", 0.406, 0.4002, 0.7498]], "relaxed_in": "r²SCAN", "starting_structure": "a calculated one from the Open Quantum Materials Database"}, "values": {"gap_slope_with_pressure_meV_per_GPa": -20.5, "gap_slope_with_log_volume_eV": 1.5, "least_direct_gap_slope_with_log_volume_eV": 1.91, "hydrostatic_bulk_modulus_GPa": 73.2}, "ground_state": {"method": "r²SCAN", "program": "dft", "energy_above_hull_meV_per_atom": 5, "band_gap_eV": 1.01, "band_gap_with_spin_orbit_eV": 0.96, "magnetic_order": "none"}, "notes_on_the_results": {"notes": ["With 2% less and more volume (steps of 0.02 in ln V), and the shape and atoms relaxed, the pressure changes by +1.52 and −1.40 GPa, which is a bulk modulus of 73.2 GPa. Each 1% of volume changes a by 0.33%, b by 0.34% and c by 0.33%, and the angles too.", "The r²SCAN gap changes by −31 meV when squeezed and by +29 meV when stretched, so dE/d ln V is 1.50 eV and dE/dP is −20.5 meV per GPa.", "The least direct gap changes by −40 meV when squeezed and by +37 meV when stretched, so its dE/d ln V is 1.91 eV and its dE/dP is −26.1 meV per GPa.", "The remaining notes are on the crystal's structure and ground state.", "At its size, the gap in r²SCAN is typically 20 to 40% too narrow, by our tests, and can be under half the real one."]}, "run_times": {"this_property": ["r²SCAN relaxation in a fixed cell, 7 runs (8 atoms, 245 k-points): from 7 s (1 step) to 54 s (4 steps) on 16 vCPUs, summing to 2.3 min.", "r²SCAN single point with band energies, 3 runs (8 atoms): from 15 s to 17 s (both of those: 60 k-points, bands at 69 k-points) on 4 vCPUs (AMD EPYC), summing to 49 s.", "Together these used 40 vCPU-minutes."]}}